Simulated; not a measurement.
{"formula": "Bi2OF4", "space_group": "C2/c", "property": "phonon spectrum", "method": {"name": "harmonic phonons by finite displacements in r²SCAN+rVV10", "program": "The DFT code for the forces and phonopy 4.13 for the interpolation, with our own scripts for the force constants and sums", "known_error": "In our tests of r²SCAN on insulators without moments, the highest optical frequency at Γ, without any longitudinal shift, was typically 1.3% from the measured one (91 crystals) and the entropy at 298 K 1.2% (62), with nine in ten within about 6 and 4%, but one soft polar mode was 30% too low."}, "notes": ["The force constants are from frozen waves at 6 distinct wavevectors, on a superlattice that is at least 10 Å across.", "The LO–TO splitting is from Born charges and ε∞ found by perturbation theory with r²SCAN.", "The optical frequencies at Γ are without the shift of the longitudinal modes.", "The sums over the modes are given whether or not the crystal survives to each temperature, and leave out anharmonicity and thermal expansion.", "An instability between the calculated wavevectors could be missed, as could a weak one to a uniform strain.", "The Debye temperature is that of a Debye spectrum with the same mean frequency, and can lie far from the usual one, which rests on the sound waves.", "The dispersion's lines are in the reciprocal axes of the conventional cell, and run from Γ up to the wave that doubles the primitive cell. A point with * is interpolated, which is least sure for the lowest branches, and can make a real mode imaginary. At ζ = 0 the longitudinal modes have their shift for that direction.", "Wavevectors q are in the reciprocal axes of the conventional cell.", "The vibrations are calculated without spin–orbit coupling, which can shift them with such heavy atoms.", "The remaining notes are on the crystal's structure and ground state.", "Without spin–orbit coupling, a wide gap in r²SCAN+rVV10 of an oxide of Bi is typically within about 10% of the measured edge of absorption.", "With spin–orbit coupling a gap in r²SCAN+rVV10 is usually too narrow, so it needn't be nearer the real one than the gap without."], "caution": "Some of these results are doubtful; see the notes after them.", "structure": {"cell": {"a": 13.07, "b": 5.946, "c": 5.429, "beta": 114.9}, "sites": [["Bi", "8f", 0.1095, 0.2207, 0.138], ["O", "4e", 0, 0.9823, 0.25], ["F", "8f", 0.0775, 0.3576, 0.5182], ["F", "8f", 0.2268, -0.0071, 1.0004]], "relaxed_in": "r²SCAN+rVV10", "starting_structure": "a calculated one from the Materials Project"}, "values": {"has_imaginary_modes": false, "highest_frequency_cm-1": 543, "optical_frequencies_at_gamma_cm-1": [59, 72, 74, 77, 78, 108, 110, 119, 130, 151, 154, 158, 158, 161, 167, 182, 195, 196, 199, 212, 237, 248, 250, 257, 266, 268, 272, 289, 301, 322, 322, 344, 345, 378, 418, 425, 492, 501, 530], "highest_longitudinal_frequency_at_gamma_cm-1": 536, "frequencies_at_zone_boundary_cm-1": {"q = (1, 0, 0)": [33, 42, 57, 67, 68, 84, 87, 92, 95, 95, 107, 140, 142, 155, 159, 166, 169, 174, 176, 187, 206, 213, 235, 243, 253, 269, 276, 282, 290, 296, 298, 311, 327, 333, 351, 361, 390, 407, 423, 505, 523, 531], "q = (1/2, 1/2, 1/2)": [41, 50, 55, 60, 69, 71, 88, 101, 104, 109, 125, 145, 152, 153, 159, 165, 178, 179, 190, 196, 201, 206, 218, 225, 236, 257, 260, 267, 271, 288, 304, 312, 322, 340, 357, 366, 444, 445, 469, 479, 494, 500], "q = (0, 0, 1/2)": [44, 44, 63, 63, 77, 77, 82, 82, 115, 115, 133, 133, 149, 149, 159, 159, 174, 174, 190, 190, 206, 206, 234, 234, 249, 249, 269, 269, 296, 296, 301, 301, 338, 338, 363, 363, 434, 434, 479, 479, 500, 500], "q = (1, 0, 1/2)": [46, 46, 51, 51, 77, 77, 100, 100, 112, 112, 135, 135, 151, 151, 159, 159, 188, 188, 200, 200, 212, 212, 225, 225, 258, 258, 268, 268, 277, 277, 312, 312, 330, 330, 350, 350, 436, 436, 488, 488, 494, 494], "q = (1/2, 1/2, 0)": [46, 53, 53, 60, 75, 78, 81, 89, 101, 102, 111, 128, 143, 145, 154, 158, 160, 184, 196, 197, 217, 232, 235, 239, 240, 249, 260, 270, 270, 276, 300, 307, 326, 344, 361, 362, 372, 408, 433, 492, 527, 543]}, "dispersion_cm-1": {"(ζ, 0, 0)": {"ζ = 0": [0, 0, 0, 59, 72, 74, 77, 78, 108, 117, 119, 130, 151, 156, 158, 158, 161, 175, 182, 195, 196, 212, 237, 248, 250, 255, 266, 268, 272, 289, 301, 316, 322, 344, 345, 378, 393, 418, 425, 501, 524, 530], "ζ = 1/2*": [24, 29, 43, 59, 70, 79, 81, 82, 104, 104, 112, 135, 150, 158, 158, 159, 163, 175, 183, 192, 198, 215, 234, 238, 257, 257, 269, 279, 285, 288, 299, 311, 330, 340, 347, 370, 391, 413, 424, 503, 523, 531], "ζ = 1": [33, 42, 57, 67, 68, 84, 87, 92, 95, 95, 107, 140, 142, 155, 159, 166, 169, 174, 176, 187, 206, 213, 235, 243, 253, 269, 276, 282, 290, 296, 298, 311, 327, 333, 351, 361, 390, 407, 423, 505, 523, 531]}, "(0, ζ, 0)": {"ζ = 0": [0, 0, 0, 59, 72, 74, 78, 83, 108, 110, 119, 151, 151, 154, 158, 158, 167, 182, 192, 196, 199, 200, 235, 248, 250, 257, 266, 268, 269, 289, 301, 322, 323, 336, 344, 378, 391, 418, 425, 492, 530, 536], "ζ = 1/2*": [39, 47, 60, 61, 67, 78, 86, 92, 94, 107, 112, 126, 144, 150, 150, 155, 162, 186, 196, 203, 214, 231, 234, 239, 248, 249, 259, 262, 272, 285, 288, 306, 326, 343, 358, 369, 371, 409, 433, 494, 526, 542], "ζ = 1": [33, 42, 57, 67, 68, 84, 87, 92, 95, 95, 107, 140, 142, 155, 159, 166, 169, 174, 176, 187, 206, 213, 235, 243, 253, 269, 276, 282, 290, 296, 298, 311, 327, 333, 351, 361, 390, 407, 423, 505, 523, 531]}, "(0, 0, ζ)": {"ζ = 0": [0, 0, 0, 59, 72, 77, 78, 78, 108, 114, 119, 130, 151, 158, 158, 161, 167, 180, 182, 195, 196, 212, 237, 248, 250, 251, 266, 268, 272, 289, 301, 309, 322, 327, 345, 378, 418, 425, 456, 501, 506, 530], "ζ = 1/4*": [26, 31, 48, 59, 73, 76, 80, 91, 103, 109, 137, 141, 143, 146, 151, 159, 165, 178, 181, 195, 196, 209, 236, 241, 250, 255, 263, 284, 285, 288, 298, 308, 330, 337, 337, 378, 421, 431, 462, 498, 500, 521], "ζ = 1/2": [44, 44, 63, 63, 77, 77, 82, 82, 115, 115, 133, 133, 149, 149, 159, 159, 174, 174, 190, 190, 206, 206, 234, 234, 249, 249, 269, 269, 296, 296, 301, 301, 338, 338, 363, 363, 434, 434, 479, 479, 500, 500]}}, "density_of_states": {"bin_width_cm-1": 40, "percent_of_modes": [2, 12, 11, 12, 11, 10, 11, 8, 7, 3, 5, 2, 5, 2]}, "mean_frequency_cm-1": 229, "mean_frequency_by_element_cm-1": {"Bi": 106, "O": 423, "F": 243}, "debye_temperature_of_the_mean_frequency_K": 440, "widest_gap_cm-1": 0, "zero_point_energy_meV_per_atom": 42.7, "vibrational_free_energy_meV_per_atom": {"50 K": 42, "100 K": 39, "200 K": 23, "298 K": -3, "600 K": -121, "1000 K": -337}, "vibrational_entropy_J_per_K_mol_atoms": {"50 K": 3.3, "100 K": 9.5, "200 K": 20.7, "298 K": 29.0, "600 K": 45.3, "1000 K": 57.8}, "isochoric_heat_capacity_J_per_K_mol_atoms": {"50 K": 5.7, "100 K": 12.4, "200 K": 19.4, "298 K": 22.0, "600 K": 24.1, "1000 K": 24.6}, "isochoric_specific_heat_at_298_K_J_per_g_K": 0.303, "mean_on_site_force_constant_N_per_m": {"Bi": 193, "O": 179, "F": 75}, "rms_displacement_along_one_axis_at_298_K_Å": {"Bi": 0.089, "O": 0.089, "F": 0.122}, "rms_displacement_along_one_axis_at_0_K_Å": {"Bi": 0.032, "O": 0.054, "F": 0.067}, "rms_displacement_by_axis_at_298_K_Å": {"Bi": {"a": 0.087, "b": 0.091, "c": 0.091}, "O": {"a": 0.092, "b": 0.093, "c": 0.086}, "F": {"a": 0.106, "b": 0.13, "c": 0.133}}}, "ground_state": {"method": "r²SCAN+rVV10", "program": "dft", "energy_above_hull_meV_per_atom": 0, "magnetic_order": "none"}, "notes_on_the_results": {"notes": ["The zone's boundary is listed only where a wave doubles the cell. The softest mode there has 90% of its kinetic energy on Bi, and moves the atoms mostly along b. Bi moves furthest.", "The spectrum has no gap wider than 6 cm⁻¹.", "The displacements are rough, since they rest on long waves that slide layers, chains or molecules past one another.", "The remaining notes are on the crystal's structure and ground state.", "The crystal's relaxation moved far from the starting structure."]}, "run_times": {"this_property": ["r²SCAN+rVV10 single point, 25 runs (14 atoms, 64 k-points): 14 to 25 s each on 4 vCPUs (AMD EPYC), summing to 7.7 min.", "r²SCAN+rVV10 single point, 77 runs (28 atoms, 32 k-points): 9 to 16 s each on 16 vCPUs, summing to 17 min.", "r²SCAN DFPT permittivity and Born charges with their ground state (14 atoms, 48 k-points, further k-points of its own for the field's response): 39 s on 4 vCPUs (Intel Xeon Platinum 8259CL).", "phonopy, phonon spectrum and thermal properties from given force constants (14 atoms): 7 s on 4 vCPUs (AMD EPYC).", "phonopy, phonon density of states from given force constants (14 atoms): 4 s on 4 vCPUs (AMD EPYC).", "phonopy, phonon dispersion from given force constants (14 atoms): 2 s on 4 vCPUs (AMD EPYC).", "Together these used 5.1 vCPU-hours."]}}